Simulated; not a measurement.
{"fragment": "HCOOH", "formula": "CH2O2", "covered_by": "chd*, 3 in the cell, or 1.9 a nm²", "abbreviations": {"chd": "1,3-cyclohexadiene, C6H8"}, "face": "Ru(0001)", "about": "Part of a network of reactions for the thermal atomic layer deposition of Ru on itself. The slab was cut from the crystal at rev-vdW-DF2's lattice (a = 2.711, c = 4.276 Å), and is 6.4 Å thick, with its lowest 50% of atoms held. In rev-vdW-DF2's tests of this slab with Cl, CO and an adatom, a finer k-mesh than the energies' moved an energy of adsorption by up to 0.01 eV (0.5%), a wider cell (where the site was the same) by 0.01 eV (0.6%), and more held layers by 0.07 eV (3.3%), where the percentages are of those energies' mean size.", "method": "Plane-wave PAW DFT in our DFT code. rev-vdW-DF2 made the structures and vibrations, from starts that learned potentials proposed, and r²SCAN+rVV10, optB88-vdW and RPBE are single points on those structures. optB88-vdW is close kin to rev-vdW-DF2, so their agreement shows little. RPBE has no dispersion, so it binds large fragments too weakly, to the slab and to each other. A star marks what is adsorbed. Energies are electronic, with no zero-point energy unless they say so. PET-MAD ran with D3 dispersion. The slab is Ru100, with its lowest 50 atoms held, in a cell of 1.59 nm² by 25 Å, with a dipole correction. Its k-mesh is 2×2 shifted for structures and 3×3 shifted for energies, which are extrapolated from a Gaussian smearing of 0.2 eV. Each energy had a search for lower electronic states. rev-vdW-DF2's also tested for a magnet, and the other methods have spin only where it found one. In a bond or a structure the slab's atoms are marked (s) and the layer's (l), and z is from the slab's highest atom under the layer alone. Atoms count as bonded within 1.22 times the sum of their covalent radii plus 0.1 Å, and hollows of different stacking aren't told apart. Wavenumbers are with the slab held still, so by the reduced mass the stretch of a bond to one of its atoms is too low, by up to about half where that atom is much the lighter. The layer is held still too, so the stretch of a heavy atom's bond to one of its light atoms can be several times too low. The layer's copies are spectators, and whatever the equation names is added to them. Every structure has that same count, which stay whole on the slab but are arranged anew, and its energy is taken against the layer alone, as its own search arranged it, which needn't be the lowest way. What is added can squeeze the spectators into the rest of a small cell, which can cost more than on a wide face at this coverage. Only a metal atom that is added, bare or in a complex, may bond to spectators, and not if one of its ligands is their like. Any other bond to one counts as another species, and so as another step. Whether such a layer would form, or last at a process's temperature, isn't tested here.", "the_layer_alone_in_rev-vdW-DF2": {"copies_by_their_bonds": {"C to 1 Ru (×3); C to 2 Ru; H to 1 Ru": 3}}, "known_errors": ["Against 9 binding energies of H, O and small molecules on Ru, Rh and Ir, derived from measurements, the mean absolute error was 0.33 eV (29% of the mean size) in rev-vdW-DF2, 0.49 (43%) in r²SCAN+rVV10, 0.33 (29%) in optB88-vdW and 0.29 (25%) in RPBE. In rev-vdW-DF2, all of them were too strong. RPBE's error is mostly that of NH₃ and two alkanes, which it binds too weakly or not at all. In rev-vdW-DF2, 7 differences between them of over 0.2 eV (0.61 on average) were 25% off, and 100% had the right sign. So rev-vdW-DF2 missed our pass mark (0.2 eV and 25%, with differences under 50% off and 85% right in sign). Trends between faces are barely tested. No measured case had a halogen, a precursor or a large ligand, or was on Mo or a compound.", "That check is of clean faces. Among spectators only two values were checked, water's binding among O on Ru and CO's barrier to burning among O on Rh (with 0.44 of a layer, against the measured 0.5), and the mean absolute error was 0.18 eV (20% of the mean size) in rev-vdW-DF2, 0.33 (37%) in r²SCAN+rVV10, 0.18 (21%) in optB88-vdW and 0.27 (30%) in RPBE. These are too few for a pass.", "A lower arrangement may exist. A fragment that is no step's reactant has seldom had such a start.", "Of 161 random states and tops on covered faces, a search twice as long from another seed found one lower by over 0.1 eV for 29 (18%), by 1.12 eV at most, and only a higher one for 25. It found one for 1 of the 2 that had none.", "In 14 random cases with no spin in the narrower cells, VASP's r²SCAN+rVV10 gave the saddles' heights over their two ends within 0.008 eV of this program's on average (1.0% of their mean size), and 0.04 eV at worst."], "search": "The learned potential PET-MAD relaxed 73 starts, and then 32 changes to the lowest. Some were set aside, as it broke up (4 starts). Another learned potential relaxed the lowest again. DFT relaxed 4 of the proposed structures.", "reaction": "HCOOH(g) → HCOOH*", "its_energy_eV": {"covered": {"rev-vdW-DF2": -0.78, "r²SCAN+rVV10": -0.8, "optB88-vdW": -0.9, "RPBE": 0.08, "range": "0.98 eV, 153% of their mean size (0.12 eV without RPBE)", "signs": "differ, but only by RPBE's"}, "clean": {"rev-vdW-DF2": -0.84, "r²SCAN+rVV10": -1.02, "optB88-vdW": -0.86, "RPBE": -0.19}}, "rise_from_the_clean_face_eV": {"rev-vdW-DF2": 0.06, "r²SCAN+rVV10": 0.22, "optB88-vdW": -0.03, "RPBE": 0.26, "range": "0.29 eV, 204% of their mean size (0.25 eV without RPBE)", "signs": "too near zero to tell"}, "in_rev-vdW-DF2": {"bonded": "O to 1 Ru", "bonded_on_the_clean_face": "O to 1 Ru", "bonds_to_the_slab_Å": {"O1–Ru(s)": [2.19]}, "own_bonds_Å": {"O1–C2": 1.24, "C2–H3": 1.1, "C2–O4": 1.31, "O4–H5": 1.04}, "bader_charge_e": -0.13, "bader_charges_e": {"O1": -1.14, "C2": 1.55, "H3": 0.08, "O4": -1.11, "H5": 0.49}, "work_function_eV": {"the_layer_alone": 3.68, "with_it": 3.78}, "wavenumbers_cm-1": "78 84 126 157 243 291 654 758 947 1139 1272 1350 1580 2433 2972", "to_the_nearest_spectators_Å": ["O1–H(l) 2.47", "C2–H(l) 2.62", "O4–H(l) 2.81"], "structure_Å": "O1 0.00 0.00 2.10; C2 0.05 -0.84 3.01; H3 0.05 -0.50 4.07; O4 0.09 -2.14 2.89; H5 0.10 -2.40 1.89; Ru(s) -0.02 -0.21 -0.08; H(l) -0.84 2.29 2.47; H(l) 2.61 -0.68 2.50; H(l) -2.64 -2.32 2.25"}, "notes": ["Some of the clean face's values are from a cell of another width."], "run_times": ["a search for a fragment's layers with the learned potential PET-MAD (226 atoms): 4,389 s on 16 vCPUs (AMD EPYC).", "anneals by molecular dynamics, and relaxations with a learned potential, and not DFT (142 atoms): 111 s on one shared H100.", "relaxations with a learned potential, and not DFT, 2 runs (142 to 147 atoms): 1 to 2 s each on one shared H100.", "rev-vdW-DF2 relaxation of a slab in our DFT code, 8 runs (142 to 147 atoms): 220 to 1,222 s each on 16 vCPUs (AMD EPYC, Intel Xeon).", "rev-vdW-DF2 single point on a slab in our DFT code, with a search for lower electronic states, 3 runs (142 to 147 atoms): 130 to 1,079 s each on 16 vCPUs (AMD EPYC, Intel Xeon).", "a search for a fragment's poses with the learned potential PET-MAD (105 atoms): 618 s on 16 vCPUs (AMD EPYC).", "a search for a fragment's poses among spectators with the learned potential PET-MAD (147 atoms): 582 s on 16 vCPUs (AMD EPYC).", "r²SCAN+rVV10 single point on a slab in our DFT code, with a search for lower electronic states, 2 runs (142 to 147 atoms): 298 to 683 s each on 16 vCPUs (AMD EPYC).", "optB88-vdW single point on a slab in our DFT code, with a search for lower electronic states, 2 runs (142 to 147 atoms): 106 to 174 s each on 16 vCPUs (AMD EPYC).", "RPBE single point on a slab in our DFT code, with a search for lower electronic states, 2 runs (142 to 147 atoms): 69 to 108 s each on 16 vCPUs (AMD EPYC).", "rev-vdW-DF2 force constants of an adsorbate by finite differences in our DFT code (147 atoms): 1,463 s on 16 vCPUs (AMD EPYC)."]}